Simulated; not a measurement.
{"material": "P6/mmm LaGa₂(0001) on Im-3m W(110)", "family": "joints between two conductors", "design": {"substrate": "W", "film": "LaGa2", "fit": 1}, "method": "One abrupt interface between two stoichiometric slabs in vacuum, at 0 K, with the film strained to the substrate. Indices are on the axes of each space group's standard setting. Each crystal was relaxed beforehand in r²SCAN+rVV10 in VASP. The learned potential PET-MAD ranked its faces and endings, and with D3 chose the arrangement, and but for magnetic metals and some other magnets set the film's thinning and inner displacements and each slab's far face, which DFT holds as they are. r²SCAN+rVV10 in our DFT code (PAW, 480 eV, dipole correction) relaxed up to 6 Å on each side of the interface, and the same atoms of each slab alone, for up to three pairs of endings. The values are those of the pair with the highest work of separation less the cost of its two cuts, which is the potential's less what the bare slabs gain in DFT.", "check_against_measurements": {"summary": "The works were compared with published values for 30 pairs. The 6 pairs of solid elements, whose values rest on estimated surface energies, were 0.27 J/m² off (root mean square), but the 24 of a metal on a carbide, nitride or boride, mostly measured as liquid drops and then raised by 28% (the median by which the solid metals' calculated surface energies exceed their liquids' measured surface tensions), were 1.3 J/m² too high on average, and their differences hardly beat predicting none (1.15 against 1.26 J/m²). The work functions of 41 faces, nearly all of elements, were 0.31 eV off, and 0.11 eV too low on average. Works between other compounds, and the distance, are unchecked. About a fifth of the library was added after this comparison: most of its magnets, ordered alloys and semimetals, every crystal of over 24 atoms, and those with Pr, Nd or a noble gas.", "properties": {"work of separation": {"bar": "missed, with an error in a change of 1.18 J/m², against a bar of 0.45 and 1.44 for predicting no change", "least_change_taken_as_resolved": "1.45 J/m²"}, "contact potential": {"bar": "missed, with an error in a change of 0.41 eV, against a bar of 0.30 and 0.82 for predicting no change", "least_change_taken_as_resolved": "0.45 eV"}}}, "warnings": ["Nothing tests how far the two crystals would react in time, or whether this interface could be grown. Other faces, endings or oxygen contents can give very different values."], "substrate": {"formula": "W", "space_group": "Im-3m", "lattice_lengths_A": [3.159, 3.159, 3.159], "face": "(110)", "cells_in_the_ending": 1, "outer_planes_before_relaxing": "W, W at 2.2 Å", "bare_work_function_eV": 5.0}, "film": {"formula": "LaGa2", "space_group": "P6/mmm", "lattice_lengths_A": [4.283, 4.283, 4.457], "face": "(0001)", "cells_in_the_ending": 1, "outer_planes_before_relaxing": "Ga₂, La at 2.2 Å", "on_the_relaxed_bare_face": "each element's outermost atom lies at a depth of 0.0 Å for Ga and 1.8 Å for La", "note": "The lattice lengths are the unstrained crystal's, and the bare levels the strained film's.", "bare_work_function_eV": 4.26}, "fit": "3 cells of LaGa₂(0001) on 7 of W(110), with [11-20] along [1-10], in 49.4 Å² and 69 atoms; the film is strained by +4.3% and −0.7% in the plane and −1.8% along its normal", "values": {"work_of_separation_J_per_m2": 3.72, "shortest_distance_across_A": 2.64, "contact_potential_eV": -0.74}, "standard_errors": {}, "definitions": {"work_of_separation_J_per_m2": "The energy to part the interface into two relaxed slabs, with the film still strained.", "shortest_distance_across_A": "The shortest distance between an atom of the substrate and one of the film.", "contact_potential_eV": "The film's work function less the substrate's, on the bare faces that join."}, "search": ["the learned potential PET-MAD, with D3's dispersion, relaxed 32 placings of 2 pairs of endings, and has a work of separation of 3.75 J/m² for this one", "LaGa₂ ends, before relaxing and in one cell of its face, in Ga₂, La at 2.2 Å"], "other_endings": ["in the same DFT with LaGa₂ ending in La, Ga₂ at 2.2 Å, which ranks 0.96 J/m² behind: contact potential −1.65 eV and work of separation 2.75 J/m², with a bare work function of 3.34 eV for LaGa₂ and La–W nearest across (its joined cell's furthest atom, of W, moved 0.13 Å)"], "bonding": "shortest distance across 2.64 Å (Ga–W, the film's atom first); contacts within 1.17 times their covalent radii and 0.7 Å of both atoms' shortest: Ga–W 36.4 per nm² at 2.64–3.29 Å", "structure": {"cell_A": [[-3.648, 2.579, 0.0], [-8.207, -7.738, 0.0], [0.0, 0.0, 38.4]], "symbols": "W W W W W W W W W W W W W W W W W W W W W W W W W W W W W W W W W W W W W W W W W W La Ga Ga La Ga Ga La Ga Ga La Ga Ga La Ga Ga La Ga Ga La Ga Ga La Ga Ga La Ga Ga", "substrate_atoms": 42, "positions_from_the_learned_potential_A": [[-8.21, -3.87, 7.3], [-9.12, -5.16, 9.45], [-8.21, -3.87, 11.68], [-9.12, -5.16, 13.92], [-8.2, -3.87, 16.16], [-9.1, -5.18, 18.36], [-5.47, -3.87, 7.3], [-6.38, -5.16, 9.45], [-5.47, -3.87, 11.68], [-6.38, -5.16, 13.92], [-5.47, -3.87, 16.15], [-6.36, -5.17, 18.36], [-6.38, -1.29, 7.3], [-7.29, -2.58, 9.45], [-6.38, -1.29, 11.68], [-7.3, -2.58, 13.92], [-6.39, -1.29, 16.14], [-7.29, -2.58, 18.42], [-3.65, -1.29, 7.3], [-4.56, -2.58, 9.45], [-3.65, -1.29, 11.68], [-4.56, -2.58, 13.91], [-3.65, -1.29, 16.12], [-4.57, -2.56, 18.29], [-4.56, 1.29, 7.3], [-5.47, 0.0, 9.45], [-4.56, 1.29, 11.68], [-5.47, 0.0, 13.91], [-4.56, 1.3, 16.14], [-5.5, 0.01, 18.36], [-10.03, -6.45, 7.3], [-2.73, 0.0, 9.45], [-1.82, 1.29, 11.68], [-2.74, 0.0, 13.91], [-10.03, -6.45, 16.15], [-2.76, 0.01, 18.29], [-7.29, -6.45, 7.3], [-8.21, -7.74, 9.45], [-7.3, -6.45, 11.68], [-11.85, -5.16, 13.92], [-7.29, -6.45, 16.16], [-3.65, 2.57, 18.42], [-8.48, -2.38, 31.1], [-3.42, -2.97, 29.24], [-5.94, -2.67, 29.24], [-8.47, -2.39, 26.94], [-3.42, -2.97, 24.85], [-5.94, -2.67, 24.85], [-8.49, -2.38, 22.6], [-3.32, -3.1, 20.59], [-5.84, -2.74, 20.67], [-4.53, -0.67, 31.1], [-3.11, 1.33, 29.24], [-1.99, -0.95, 29.24], [-4.52, -0.67, 26.94], [-3.11, 1.33, 24.85], [-1.99, -0.95, 24.85], [-4.49, -0.69, 22.56], [-2.98, 1.27, 20.67], [-1.81, -0.99, 20.58], [-8.78, -6.68, 31.1], [-7.37, -4.69, 29.24], [-9.89, -4.39, 29.24], [-8.78, -6.68, 26.94], [-7.37, -4.68, 24.85], [-9.89, -4.39, 24.85], [-8.78, -6.67, 22.61], [-7.63, -4.51, 20.6], [-10.14, -4.19, 20.6]], "relaxed_positions_A": [[-8.21, -3.87, 7.3], [-9.12, -5.16, 9.45], [-8.21, -3.87, 11.68], [-9.12, -5.16, 13.92], [-8.2, -3.87, 16.17], [-9.12, -5.19, 18.37], [-5.47, -3.87, 7.3], [-6.38, -5.16, 9.45], [-5.47, -3.87, 11.68], [-6.38, -5.16, 13.92], [-5.48, -3.87, 16.16], [-6.35, -5.15, 18.37], [-6.38, -1.29, 7.3], [-7.29, -2.58, 9.45], [-6.38, -1.29, 11.68], [-7.3, -2.58, 13.92], [-6.39, -1.29, 16.15], [-7.3, -2.58, 18.42], [-3.65, -1.29, 7.3], [-4.56, -2.58, 9.45], [-3.65, -1.29, 11.68], [-4.56, -2.58, 13.92], [-3.65, -1.28, 16.13], [-4.56, -2.54, 18.32], [-4.56, 1.29, 7.3], [-5.47, 0.0, 9.45], [-4.56, 1.29, 11.68], [-5.48, 0.0, 13.91], [-4.57, 1.3, 16.15], [-5.49, 0.01, 18.35], [-10.03, -6.45, 7.3], [-2.73, 0.0, 9.45], [-1.82, 1.29, 11.68], [-2.74, 0.01, 13.92], [-10.03, -6.44, 16.16], [-2.77, -0.01, 18.32], [-7.29, -6.45, 7.3], [-8.21, -7.74, 9.45], [-7.3, -6.45, 11.68], [-11.86, -5.15, 13.92], [-7.29, -6.45, 16.17], [-3.64, 2.58, 18.42], [-8.43, -2.42, 31.15], [-3.36, -3.0, 29.29], [-5.89, -2.7, 29.29], [-8.42, -2.42, 26.99], [-3.36, -3.0, 24.9], [-5.89, -2.7, 24.9], [-8.44, -2.4, 22.65], [-3.27, -3.18, 20.56], [-5.83, -2.84, 20.65], [-4.47, -0.7, 31.15], [-3.06, 1.29, 29.29], [-1.93, -0.99, 29.29], [-4.47, -0.7, 26.99], [-3.06, 1.3, 24.9], [-1.94, -0.98, 24.9], [-4.41, -0.74, 22.51], [-2.9, 1.3, 20.65], [-1.74, -1.01, 20.56], [-8.73, -6.72, 31.15], [-7.32, -4.72, 29.29], [-9.84, -4.42, 29.29], [-8.72, -6.72, 26.99], [-7.32, -4.72, 24.9], [-9.84, -4.42, 24.9], [-8.75, -6.72, 22.65], [-7.63, -4.55, 20.6], [-10.1, -4.17, 20.61]], "largest_force_eV_per_A": 0.024}, "run_times": ["structure search with the learned potential PET-MAD and D3 (69 atoms): 81 s on 16 vCPUs (AMD EPYC).", "r²SCAN+rVV10 relaxation of a slab in our DFT code, 3 runs (27 to 69 atoms): 131 to 479 s each on 16 vCPUs (AMD EPYC).", "r²SCAN+rVV10 single point of a slab in our DFT code, 3 runs (27 to 69 atoms): 101 to 862 s each on 16 vCPUs (AMD EPYC).", "r²SCAN+rVV10 relaxation of a slab in our DFT code, 2 runs (42 to 69 atoms): 48 to 247 s each on 16 vCPUs (AMD EPYC).", "r²SCAN+rVV10 single point of a slab in our DFT code, 2 runs (42 to 69 atoms): 77 to 168 s each on 16 vCPUs (AMD EPYC, Intel Xeon)."]}